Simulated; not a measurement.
{"formula": "Mg2Ag7In2", "space_group": "Imm2", "property": "optical response and colour of a metal", "method": {"name": "r²SCAN", "program": "dft", "known_error": "In our tests on 21 metals, its reflectance near 633 nm missed the measured one by 4 percentage points in the median, but by 19 to 28 in copper, TiN and AuAl₂, and in an earlier test by 38 in VN."}, "notes": ["The spectrum is that of independent particles, without local fields or spin–orbit coupling. The free electrons' damping isn't calculated, but taken as 0.1 eV. The transitions between bands are smeared by 0.1 eV, and their lifetimes, which would smooth peaks and dips, are left out.", "A reflectance is a flat surface's at normal incidence, and the colour is that of its mirror reflection in daylight. They and ε are means over polarisations. The film is free-standing and has that mean ε, and the sunlight is AM1.5G. The sphere is far smaller than the wavelength, and a value for a range is a mean over photon energy.", "r²SCAN puts the filled d bands of Ag too high, so any transitions from them begin too low, in a true metal by some tenths of an eV.", "The lowest plasmon is taken as the first energy at which ε₁ rises through zero with an ε₂ under 2, or under 5 if that zero is sharp. The strongest peak of energy loss can lie far higher."], "caution": "The crystal's structure or ground state is in some doubt; see the notes after the results.", "values": {"unscreened_plasma_energy_of_free_electrons_eV": 6.05, "least_unscreened_plasma_energy_over_polarisations_eV": 5.31, "polarisation_of_plasmon_and_onset": "along a", "lowest_plasmon_eV": 7.76, "interband_onset_eV": null, "reflectance_percent": {"450 nm": 73, "550 nm": 76, "633 nm": 76, "650 nm": 76}, "permittivity_at_633_nm": {"ε1": -19, "ε2": 17}, "interband_ε2": {"0.5 eV": 106, "0.75 eV": 66, "1 eV": 43, "1.25 eV": 28, "1.5 eV": 22, "2 eV": 16, "3 eV": 6.2, "5 eV": 2.8}, "plasmonic_quality_−ε1/ε2_at_633_nm": 1.1, "colour_CIELAB": {"L*": 90, "a*": -1, "b*": 2, "C*": 3}, "sunlight_absorbed_by_an_opaque_piece_percent": 22, "daylight_through_a_10_nm_film_percent": 25, "width_of_hyperbolic_range_eV": 0.0, "absorption_of_a_small_sphere_in_water_um2_per_um3": {"400 to 700 nm": 16, "700 to 1350 nm": 3.0}, "mean_interband_ε2_from_800_to_2500_nm": 48}, "structure": {"cell": {"a": 4.601, "b": 11.737, "c": 7.771}, "sites": [["Mg", "2a", 0, 0, 0], ["Mg", "2b", 0, 0.5, 0.0902], ["Ag", "2a", 0, 0, 0.3695], ["Ag", "4d", 0, 0.1302, 0.684], ["Ag", "4d", 0, 0.3775, 0.7533], ["Ag", "4d", 0, 0.3533, 0.3985], ["In", "4d", 0, 0.2421, 0.0687]], "relaxed_in": "r²SCAN", "starting_structure": "a calculated one from the Alexandria database"}, "ground_state": {"method": "r²SCAN", "program": "dft", "energy_above_hull_meV_per_atom": 57, "magnetic_order": "none"}, "notes_on_the_results": {"notes": ["The free electrons' plasma energy is 6.05 eV (7.0 along a, 5.7 along b and 5.3 along c). The plasmon is given for light polarised along a, where the crystal conducts best. With the transitions between bands, the lowest plasmon lies at 7.76 eV, where that polarisation's ε₁ rises through zero and ε₂, with the free electrons' part, is 1.8. By axis, the lowest plasmons are: 7.76 eV along a, 7.72 eV along b and 7.86 eV along c.", "For light polarised along a, the ε₂ of the transitions between bands is already over 1 at 0.3 eV, the lowest energy that is looked at, so no onset is given. A clear window, in which it stays under 1 just above the plasmon, is looked for only where the plasmon lies under 5 eV.", "At 633 nm, depending on the polarisation, it reflects 77% along a, 74% along b and 78% along c, a contrast of 4 points.", "The absorption of a small sphere of it in water has no strong, clear peak between 0.5 and 5 eV, but rises to 160 μm² per μm³ by 5 eV. The sphere's plasmon needs ε₁ near −3.5 and a small ε₂.", "From 7.73 eV to 7.85 eV, ε₁ is negative for one polarisation and positive for another. But to count as hyperbolic it has to be larger in size than ε₂ in both, and no such range is 0.05 eV wide. Within that stretch it comes nearest at 7.79 eV, where ε is 0.02 + 1.8i along a, 0.02 + 1.7i along b and −0.02 + 1.9i along c.", "The remaining notes are on the crystal's structure and ground state.", "The crystal's relaxation moved far from the starting structure."]}, "run_times": {"this_property": ["r²SCAN single point with independent-particle optics (11 atoms, 300 k-points, 150-point k-mesh for the optics, 153 bands, k·p interpolation between the k-points): 3.7 min on 4 vCPUs (Intel Xeon)."]}}